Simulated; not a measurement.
{"formula": "Rb2LiTiSb2", "space_group": "Ibam", "property": "refractive index and optical absorption", "method": {"name": "r²SCAN+rVV10 by independent particles, moved to HSE06's gap, without excitons, local fields, phonons or spin–orbit coupling", "program": "dft", "known_error": "We have no test on magnets, and in our tests on 54 other crystals with direct gaps over 1.2 eV, it missed the refractive index measured below the gap by 3% on average."}, "notes": ["In a magnet one shift for all transitions is crude, and those within an ion's own shell, which colour many such crystals, are missing. If p, d or f levels of Sb form a band edge, spin–orbit coupling mixes them, which can brighten a weak or forbidden transition, though not one that parity forbids, and can shrink the spread between polarisations.", "HSE06 can hold up moments and open a false gap in a compound that is really a metal, as many with one d electron or a mixed valence are.", "The onsets share the error of HSE06's gap. In our tests on 44 magnetic insulators of 3d metals, HSE06 missed the measured gap, mostly an edge of absorption, by 0.7 eV on average, and was usually too wide.", "The remaining notes are on the crystal's structure and ground state.", "Without a U, the gap in r²SCAN+rVV10 of a compound with moments on an open d shell can be several times too narrow.", "r²SCAN+rVV10 can choose the wrong magnetic order, or give one to a crystal that really has none."], "caution": "Some of these results are doubtful; see the notes after them.", "values": {"refractive_index_at_long_wavelengths": 2.63, "electronic_permittivity": 6.95, "refractive_index_at_589_nm": 3.24, "refractive_index_at_589_nm_by_polarisation": {"along a": 3.07, "along b": 2.82, "along c": 3.84}, "birefringence_at_long_wavelengths": 0.444, "birefringence_at_589_nm": 1.017, "abbe_number": null, "onset_of_direct_absorption_at_1_per_μm_eV": 1.47, "onset_above_band_gap_eV": 0.0, "onset_of_direct_absorption_at_10_per_μm_eV": 2.35, "direct_absorption_at_589_nm_per_μm": 4.3, "efficiency_of_an_ideal_solar_cell_0.5_μm_thick_by_direct_absorption_percent": 29.9}, "structure": {"cell": {"a": 6.941, "b": 16.394, "c": 6.808}, "sites": [["Rb", "8j", 0.2254, 0.1756, 0], ["Li", "4a", 0, 0, 0.25], ["Ti", "4b", 0.5, 0, 0.25], ["Sb", "8j", 0.23, 0.41, 0]], "relaxed_in": "r²SCAN+rVV10", "starting_structure": "a guess, made by putting other elements into another crystal's structure, and relaxing or resizing it with learned potentials"}, "ground_state": {"method": "r²SCAN+rVV10", "program": "dft", "energy_above_hull_meV_per_atom": 0, "magnetic_order": "antiferromagnetic"}, "notes_on_the_results": {"notes": ["Every transition is moved up by 0.67 eV, which makes the least direct gap 1.46 eV, as in HSE06. That is also its band gap.", "The transition across r²SCAN+rVV10's least direct gap is weak: its Kane energy 2|p|²/m is 0.13 eV, as a mean over polarisations (0.00 along a, 0.00 along b and 0.38 along c). The first transition at that point whose mean Kane energy is 1 eV or more lies 1.16 eV higher.", "Some polarisation reaches 1 per μm at 1.46 eV, and at 2.14 eV all of them do, a spread of 0.68 eV. By axis, it is first reached at 2.09 eV along a, 2.12 eV along b and 1.46 eV along c.", "Up to 8 eV, the mean ε₂, smoothed by 0.1 eV, has peaks of 6.8 at 2.5 eV, 9.6 at 3.4 eV, 7.3 at 4.8 eV and 6.4 at 6.1 eV.", "Light of 589 nm lies above the direct gap, so the index there is the real part of a complex one, which we haven't tested and which can change fast with the wavelength. The mean index doesn't rise from 656 nm to 486, where it is 3.04 and 3.01, so it has no Abbe number.", "The mean indices, the absorption, its onsets and the efficiency are from n and k averaged over the three principal polarisations, whose permittivities are the eigenvalues of the complex tensor. The electronic permittivity is the mean of those eigenvalues in the static limit, and so needn't be the mean index squared. At 589 nm the three polarisations have indices of 2.82, 3.07 and 3.84, and coefficients 4πk/λ of 0.85, 1.3 and 11 per μm. Where the polarisations differ much, a real film or powder can be far from their mean, depending on its grains' size and orientation.", "Sunlight (AM1.5G) offers 30.4 mA/cm² above the band gap of 1.46 eV, of which a film 500 nm thick on a mirror, with no reflection at its front, absorbs 28.0. With only the radiative loss of a perfect absorber with that gap, a film's efficiency would be 29.9%.", "The order of its spins splits polarisations that the given structure makes alike, so the spread of the onsets is unsure, and the birefringence may owe something to that order."]}, "run_times": {"this_property": ["HSE06 single point with band energies (24 atoms, 15 k-points, bands at 9 k-points, spin-polarised): 78 s on 32 vCPUs (AMD EPYC).", "r²SCAN+rVV10 single point with independent-particle optics (24 atoms, 64 k-points, 280 bands, k·p interpolation between the k-points, spin-polarised): 2.3 min on 16 vCPUs (AMD EPYC).", "r²SCAN+rVV10 single point with independent-particle optics (24 atoms, 64 k-points, 1 k-point for the optics, 59 empty bands, spin-polarised): 2.4 min on 16 vCPUs (AMD EPYC).", "Together these used 1.9 vCPU-hours."]}}